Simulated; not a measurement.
{"formula": "YRh2IrC", "space_group": "P4/mmm", "property": "band gap", "method": {"name": "HSE06, without phonons or spin–orbit coupling, but for the values that name the coupling", "program": "dft", "known_error": "In our tests HSE06 closed several narrow gaps, of up to 0.3 eV, and an optical one of 0.75 eV. A zero can also be false where the real crystal has a lower symmetry."}, "values": {"band_gap_eV": 0.0, "band_gap_with_spin_orbit_eV": 0.0}, "structure": {"cell": {"a": 4.219, "c": 4.062}, "sites": [["Y", "1a", 0, 0, 0], ["Rh", "2e", 0, 0.5, 0.5], ["Ir", "1c", 0.5, 0.5, 0], ["C", "1d", 0.5, 0.5, 0.5]], "relaxed_in": "r²SCAN", "starting_structure": "a calculated one from the Alexandria database"}, "ground_state": {"method": "r²SCAN", "program": "dft", "energy_above_hull_meV_per_atom": 68, "band_gap_eV": 0.0, "band_gap_with_spin_orbit_eV": 0.0, "magnetic_order": "none"}, "notes_on_the_results": {"notes": ["When HSE06 is made self-consistent with spin–orbit coupling, there is still no gap.", "The remaining notes are on the crystal's structure and ground state.", "Spin–orbit coupling takes the ground state's density of states at the Fermi level from 0.15 to 0.09 per eV per atom."]}, "run_times": {"this_property": ["HSE06 single point with band energies (5 atoms, 250 k-points, bands at 5 k-points): 9 s on 16 vCPUs (AMD EPYC).", "r²SCAN+SOC single point with band energies (5 atoms, 360 k-points, with a search for the band edges over many further k-points): 8 s on 16 vCPUs (Intel Xeon).", "HSE06+SOC single point with band energies (5 atoms, 250 k-points, bands at 3 k-points): 62 s on 16 vCPUs (AMD EPYC).", "Together these used 21 vCPU-minutes."]}}